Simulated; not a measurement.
{"defect": "a dangling bond on N, backed by two Al and one Ga", "passivant": "O in place of the N", "place": "1.0 Å into the Al₀.₂₅Ga₀.₇₅N from interface 2, the N face, (000-1), of Al₀.₂₅Ga₀.₇₅N under Si₃N₄", "stack": "Si₃N₄ on the polar faces of Al₀.₂₅Ga₀.₇₅N", "series": ["one dangling bond's passivants (at H162, a dangling bond on N, backed by two Al and one Ga) in a stack of Si₃N₄ on the polar faces of Al₀.₂₅Ga₀.₇₅N, by the passivant", "O in place of the N on the dangling bonds in a stack of Si₃N₄ on the polar faces of Al₀.₂₅Ga₀.₇₅N", "O in place of the X (X is the site's own atom), at the dangling bond that H162 leaves in a stack of Si₃N₄ on the polar faces of Al₀.₂₅Ga₀.₇₅N, and in stacks of the same bonding, by the channel's share of Al"], "model": "The clean cell has 292 atoms and is 11.5 × 11.5 Å in the plane. It repeats 12 Å of Al₀.₂₅Ga₀.₇₅N and 11 Å of amorphous Si₃N₄, with no vacuum. In the plane the Al₀.₂₅Ga₀.₇₅N has r²SCAN's lattice constant of GaN (a = 3.184 Å). About a quarter of each plane's cations are Al, at random, but its band edges are an ordered alloy's. The film is one small network of about 3.0 g/cm³, which stands in for the glass. 10% of its atoms are H, which its band edges and permittivity leave out. Interface 1 has ten Ga–N and three Al–N bonds to the film. Interface 2 has seven N–Si bonds to the film, with three threefold N atoms left unbonded to it. Both faces' bonding was chosen by counting electrons, to fill every bond and to offset the crystal's polarisation. In r²SCAN the highest filled level, which lies mostly on N in the film, is 0.5 eV over the channel's valence edge. The cell has one twofold N atom, five fourfold N atoms and one fivefold Si atom. The cell has the bonds of a model of Si₃N₄ on the polar faces of GaN. That is one of 48 networks that were annealed by switching bonds under a model of springs, with 21 H atoms on chosen sorts of site. The learned potential PET-MAD relaxed the lowest, and r²SCAN chose among eight for a low energy, a clean gap, a small field in the channel and a usual density. The cell was aged until 47 anneals and pushes with PET-MAD proposed nothing that r²SCAN put 0.01 eV lower. r²SCAN then relaxed its atoms and its period. A real interface has many local structures, and this is only one.", "method": "Plane-wave PAW DFT in our DFT code, with waves that fade out about a cutoff of 510 eV and end at 561, the one k-point (¼, ¼, ¼) and 0.01 eV of Gaussian smearing. The meta-GGA r²SCAN and the screened hybrid HSE06 each relaxed all the atoms, at a fixed lattice. The learned potential PET-MAD, which knows no charge, relaxed 12 starts of the bare defect and 17 with the passivant, and proposed their forms. Rough neutral single points, and then the relaxed states' orbitals, suggested which charges could be stable with the Fermi level between about 0.0 and 4.9 eV on HSE06's scale below. No charge past ±4 was tried, nor past ±2 in a cell that differs from the clean one only by an O atom or an added H. r²SCAN relaxed the likeliest forms, and any that were built by rule, with the charge +1, 0 or −1 when bare and +2, +1 or 0 with the passivant. HSE06 relaxed the lowest of them, and further starts. Each charge's lowest state was then solved again with a free spin and a search for lower electronic states. A charge counts only if it stays at the defect, and its periodic images are removed by this study's own solution of Komsa and Pasquarello's model for layered dielectrics. The single points are only of the charges that HSE06 holds. So small a cell can't show a shallow level. A layer's band edges are calculated apart, in the same functional on a k-mesh, and lined up by the potential at its inner atoms. They are the bulk material's, and lack a thin layer's confinement, though a monolayer's are those of the lone sheet. A crystal's have r²SCAN's shift from spin–orbit coupling, which nothing else has, and a glass's lie in the tails of its bands. No energy has vibrations or temperature.", "known_errors": "Against 10 measured activation energies of H₂'s reaction with dangling bonds and of the H's loss, with zero-point terms, HSE06 was 0.35 eV off on average (16% of their size). That missed our marks, but beat predicting no change between like cases. The others' mean misses were: HISS 0.36 eV (17%), r²SCAN 0.39 eV (18%). At the Si and Ge of a channel, its barriers counted from H₂ in the gas were on average 0.33 eV too low (21%), and its energies to free an H atom 0.48 eV too high (18%). Some of the measured barriers count from H₂ dissolved in the oxide, which could move that first error by 0.1 eV (6%) either way. Those are all in Si, SiGe, SiC or SiO₂, and no other material's, passivant's or step's energy was checked. r²SCAN's anharmonic X–H stretches were on average 2.6% from 12 measured ones, some of them on free surfaces. That failed our check, as it did no better between like cases than predicting no change. Against 10 measured levels of dangling bonds at Si and SiC under SiO₂, HSE06 was 0.58 eV off on average (28% of the gap). That failed our check, as it did no better between like cases than predicting no change. On Si its +1/0 levels were on average 0.31 eV too low (28%), and its 0/−1 levels 0.13 eV too high (12%). On SiC those of a C adatom over a second-layer C, which may not be the measured centre, were 2.01 eV too high (62%). On the hollow site, which was tried afterwards, its +1/0 level was 0.43 eV too low (13%), and its 0/−1 level 0.92 eV too high (28%). Against 46 measured levels of main-group defects in bulk crystals, placed in the middle of such stacks' channels, HSE06 gave a value for 43, and was 0.13 eV off on average (7% of the gap). That missed our marks, but beat predicting no change between like cases. Against 24 measured levels of transition metals placed likewise, HSE06 was 0.18 eV off on average (13% of the gap). That passed our check. Against 9 measured levels in insulators, which are less surely assigned, HSE06 gave a value for 7, and was 0.54 eV off on average (8% of the insulator's calculated gap), mostly too low. That missed our marks, but beat predicting no change between like cases. Against 36 measured valence offsets at insulators, HSE06 was 0.73 eV off on average (36% of their size), mostly too low. That missed our marks, but beat predicting no change between like cases. HSE06's isotropic hyperfine couplings were a median of 22% from 9 measured ones. That missed our marks, but beat predicting no change between like cases. This stack's HSE06 barrier for holes from Al₀.₂₅Ga₀.₇₅N into amorphous Si₃N₄, at its (0001) face, is 0.83 eV (19% of the latter layer's calculated gap) under one laboratory's measurement. This stack's HSE06 barrier for electrons from Al₀.₂₅Ga₀.₇₅N into amorphous Si₃N₄, at its (0001) face, is 0.70 eV (94%) over one laboratory's measurement. At the nitride's K centre (a dangling bond on Si with three N behind it), HSE06 had the neutral's spin on that Si, as measured, at 6 of 6 sites, and the measured negative U at 2 of 6 sites (with no value at 1). The mean of its two levels was 1.22 eV too low (27% of the gap). This is no independent check. A 4×4 k-mesh moved r²SCAN's formation energies of seven defects by up to 0.03 eV (about 1%) in a stack on Si that is 12 Å wide, and a Si vacancy's by 0.18 eV (about 5%) in one of 11 Å. The search for forms had one round unless the method says two, and it can miss a lower one, above all in a glass. After one round, a harder search put some charge over 0.1 eV lower in r²SCAN in 18 of 70 random defects, by 0.55 eV on average (19% of those formation energies) and up to 1.3. After two, a third round did so in 8 of 50 others, by 0.47 eV on average (23% of those formation energies) and up to 1.0. A state with fewer than two unpaired electrons had our DFT code's light search for lower electronic states, and its standard one lowered none of 180 such states. In 139 defects, VASP's r²SCAN levels on the same structures differed by 0.02 eV on average (0.8% of the first layer's HSE06 gap). In 73 cases drawn at random, a wider search from another seed found a passivated form over 0.1 eV lower in r²SCAN for 21, by up to 3.44 eV (74% of its binding energy). In 69 cases, VASP's r²SCAN binding energy on the same structures differed by 0.03 eV on average (0.5%).", "notes": ["In HSE06 the valence band of amorphous Si₃N₄ reaches into the gap of Al₀.₂₅Ga₀.₇₅N, to 0.48 eV, so a level or a Fermi level under that lies in that band.", "With the passivant: None of the other charges that were tried gave HSE06 a deep level in that range. This cell can't show a shallow level."], "conventions": "Edges, levels and orbitals count from each functional's own valence edge of Al₀.₂₅Ga₀.₇₅N, where that layer comes nearest to the bare defect. A built-in field makes that edge vary with depth, which moves any energy that changes the charge. A binding energy is what it takes to remove the passivant, and a reaction energy is negative where passivation gives energy off. An energy at an edge or at mid-gap has the Fermi level there in Al₀.₂₅Ga₀.₇₅N, and each defect in its lowest held charge. Atoms keep their numbers in the clean stack, added ones follow those, and z runs across the layers. Each near atom is at its periodic image nearest the defect, so a bond may cross the cell's edge. An IAO charge is an atom's charge in our DFT code's intrinsic atomic orbitals.", "band_edges_eV": {"HSE06": {"Al₀.₂₅Ga₀.₇₅N": {"valence": 0.0, "conduction": 3.72}, "amorphous Si₃N₄": {"valence": 0.48, "conduction": 4.92}}, "HISS": {"Al₀.₂₅Ga₀.₇₅N": {"valence": 0.0, "conduction": 4.6}, "amorphous Si₃N₄": {"valence": 0.43, "conduction": 5.71}}, "TASK": {"Al₀.₂₅Ga₀.₇₅N": {"valence": 0.0, "conduction": 3.68}, "amorphous Si₃N₄": {"valence": 0.56, "conduction": 5.07}}, "r²SCAN": {"Al₀.₂₅Ga₀.₇₅N": {"valence": 0.0, "conduction": 2.9}, "amorphous Si₃N₄": {"valence": 0.56, "conduction": 4.12}}, "G₀W₀ from HSE06, in the bulk crystal, on HSE06's scale, with no like correction to the defect's levels": {"known_error": "G₀W₀'s edges aren't shown to be better than the hybrids'. It has no vertex terms or vibrations, its gap of Si is 1.41 eV, or 26% over the 1.12 measured at room temperature, and a start from r²SCAN made seven crystals' gaps 6 to 15% narrower.", "Al₀.₂₅Ga₀.₇₅N": {"valence": -0.83, "conduction": 3.66}}}, "reaction_energy_at_mid-gap_eV": {"exchanging atoms with O₂ molecules and N₂ molecules": {"HSE06": -4.35, "HISS": -4.45, "r²SCAN": -4.18}}, "effect on the gap of Al₀.₂₅Ga₀.₇₅N": {"bare, it has a deep level in the gap; with the passivant, it is neutral across the gap": ["HSE06", "HISS", "r²SCAN"]}, "lowest_held_charges_as_the_Fermi_level_rises_through_that_gap": {"bare": {"HSE06": ["0", "−1"], "HISS": ["0", "−1"], "TASK": ["0", "−1"], "r²SCAN": ["0", "−1"]}, "passivated": {"HSE06": ["0"], "HISS": ["0"], "r²SCAN": ["0"]}}, "charge_transition_levels_eV": {"bare": {"0/−1": {"HSE06": 1.44, "HISS": 1.9, "TASK": 0.9, "r²SCAN": 0.96}}, "passivated": "No deep level was found."}, "agreement_of_the_functionals": {"all_give_the_reaction_with_the_elements_one_sign": true, "all_give_one_effect_on_the_gap": true}, "bare_at_mid-gap_in_HSE06": [{"charge": "−1", "net_spin_moment_mu_B": 0, "atoms": [{"atom": "N15", "bonds_angstrom": {"Al30": 1.801, "Al22": 1.813, "Ga29": 1.84}, "bond_angles_degrees": [114.8, 114.8, 115.8], "iao_charge": -1.07, "iao_charge_in_the_clean_stack": -0.94}], "largest_move_of_a_host_atom_angstrom": {"within 5 Å": 0.11, "beyond": 0.03}, "localised_orbitals": [{"eV": 1.1, "spin": "both", "filling": 1.0, "share_on_the_near_atoms": 0.77, "largest_shares": {"N15": 0.34, "N1": 0.29, "N173": 0.06}}], "included_correction_for_periodic_images_eV": 0.12}], "passivated_in_HSE06": [{"charge": "0", "net_spin_moment_mu_B": 0, "atoms": [{"atom": "O293", "bonds_angstrom": {"Al30": 1.82, "Al22": 1.835, "Ga29": 1.918}, "bond_angles_degrees": [115.1, 116.0, 117.7], "iao_charge": -0.83}], "new_bonds_angstrom": {"Al22–O293": 1.84, "Ga29–O293": 1.92, "Al30–O293": 1.82}, "largest_move_of_a_host_atom_angstrom": {"within 5 Å": 0.07, "beyond": 0.01}, "included_correction_for_periodic_images_eV": 0.0, "near_atoms_angstrom": {"O293": [0.0, 0.0, 0.0], "Al30": [-1.29, 1.25, 0.31], "Al22": [1.71, 0.49, 0.44], "Ga29": [-0.44, -1.84, 0.33], "N45": [-1.35, 1.24, 2.24], "Ga60": [-0.03, -0.05, 2.92], "N37": [1.77, 0.38, 2.34], "N44": [-0.48, -1.86, 2.29], "N1": [2.08, 2.17, -0.04], "N6": [2.99, -0.79, -0.16], "N9": [-0.81, 2.95, -0.53], "N14": [-3.08, 0.71, 0.0], "N3": [0.93, -3.04, -0.48], "N13": [-2.26, -2.31, -0.09], "H174": [-2.32, -2.13, -1.1], "H164": [3.06, -0.8, -1.18], "H161": [-3.22, 0.59, -0.99]}}], "charges_tried_and_not_held_with_the_passivant": {"HSE06": {"+1": "the charge or a change of bonds went elsewhere in the stack"}, "r²SCAN": {"+2": "a hole lay in the stack's own filled states, wholly or in part", "+1": "a hole lay in the stack's own filled states, wholly or in part"}}, "run_times": ["r²SCAN relaxation in our DFT code, 11 runs (291 to 292 atoms): 58 to 1,511 s each on 16 vCPUs (AMD EPYC, AMD EPYC 9755, Intel Xeon, Intel Xeon 6975P-C, Intel Xeon Platinum 8259CL).", "search of the defect's forms with the learned potential PET-MAD, 2 runs (291 atoms): 264 to 467 s each on 16 vCPUs (AMD EPYC, Intel Xeon).", "r²SCAN single point with a search for lower states in our DFT code, 4 runs (291 to 292 atoms): 137 to 229 s each on 16 vCPUs (AMD EPYC).", "r²SCAN rough single points on the proposed forms in our DFT code, 3 runs (291 atoms): 44 to 137 s each on 16 vCPUs (AMD EPYC, Intel Xeon).", "HSE06 relaxation in our DFT code, 2 runs (291 to 292 atoms): 342 to 413 s each on 16 vCPUs (AMD EPYC).", "HSE06 single point with a search for lower states in our DFT code, 4 runs (291 to 292 atoms): 37 to 307 s each on one H200.", "HSE06 relaxation in our DFT code, 3 runs (291 atoms): 23 to 34 s each on one H200.", "HISS single point with a search for lower states in our DFT code, 3 runs (291 to 292 atoms): 59 to 66 s each on one H200.", "TASK single point with a search for lower states in our DFT code, 3 runs (291 to 292 atoms): 134 to 638 s each on 16 vCPUs (AMD EPYC, Intel Xeon).", "HSE06 relaxation in our DFT code (291 atoms): 1,896 s on 32 vCPUs (AMD EPYC).", "HSE06 single point with a search for lower states in our DFT code (291 atoms): 679 s on 32 vCPUs (AMD EPYC).", "HISS single point with a search for lower states in our DFT code (291 atoms): 666 s on 32 vCPUs (AMD EPYC)."]}